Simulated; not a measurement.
{"material": "amorphous SiO₂/largely crystalline HfO₂ with an oxide layer of 75% Rb and 25% Ta", "family": "dipole layers between amorphous silica and largely crystalline hafnia", "design": {"dopant": "Ta", "codopant": "Rb", "share": 75}, "added_cations_1e14_per_cm2": {"Rb": 5.44, "Ta": 1.81}, "method": "Learned potentials made this structure. NEP89 quenched the two films, and PET-MAD relaxed them, and then, with every mass set to 25 u, melted the middle of the stack at 5000 K, held it at 3200 K for 4.5 ps, cooled it to 1400 K in 9 ps and then to 100 K, and relaxed it. r²SCAN at 500 eV (PAW, Γ point, dipole correction) then relaxed it for up to 12 steps, towards 0.12 eV/Å. Atoms tagged 0 stayed where the potentials put them, and those tagged 2 moved as one body. The undoped stacks' and crystalline oxides' values were calculated beforehand in the DFT code, with the same PAW files. A threshold shift is the vacuum step of a blank, which is the same stack with a layer of HfO₂, less this stack's.", "check_against_measurements": "This method missed its check: for six elements, differences between mean shifts were 0.32 V off, where 0.25 was allowed and predicting no change gives 0.44. That supports a large change's direction, and not its size. The other quantities are unchecked. No measured shift was compared for Rb.", "limits": "There is no silicon channel, gate metal or fixed charge, and the layer was put at the interface by hand. The potentials have no explicit long-range electrostatics. PET-MAD's energies favour large dipoles more than r²SCAN's do, so it probably exaggerates differences between layers. The slab's free faces can set its gap. The melt's height is fixed by an assumed volume for each oxide, which the added thickness mostly repeats.", "note": "This is one small glass. Its step scatters from glass to glass by 0.6 to 1.2 V, depending on the layer, so only the mean of many is a prediction. A state's shares are as the DFT code divides it among the atoms, and another division would give other shares.", "zero_of_the_shifts": "The blank only adds HfO₂ to HfO₂, which should shift nothing, yet its vacuum step lies 0.26 ± 0.05 V from that of the stack with no layer, for an unknown cause. So the zero of these shifts is unsure by about that much, and those from the blank were mostly more negative than the measured ones.", "threshold_shift_of_all_cells_V": {"mean": -1.514, "standard_error": 0.102, "cells": 122, "mean_from_the_stack_with_no_layer": -1.242}, "r2SCAN": {"vacuum_step_hafnia_less_silica_eV": 0.746, "slab_gap_eV": 2.614, "highest_filled_state_shares": {"Si": 0.0, "O": 0.93, "Hf": 0.05, "Rb": 0.02, "Ta": 0.0}, "lowest_empty_state_shares": {"Si": 0.27, "O": 0.68, "Hf": 0.0, "Rb": 0.05, "Ta": 0.0}, "threshold_shift_V": -2.658, "largest_force_left_eV_per_angstrom": 0.083, "dopants": {"Rb": {"effective_coordination_number": 5.6, "oxygen_bond_angstrom": 2.906, "share_of_its_oxygens_on_Si": 0.67, "share_of_its_oxygens_on_Hf": 0.4}, "Ta": {"effective_coordination_number": 5.13, "oxygen_bond_angstrom": 1.955, "share_of_its_oxygens_on_Si": 0.18, "share_of_its_oxygens_on_Hf": 0.82}}, "Si_O_Si_bridges": 45, "oxygens_on_one_Si": 6, "O_O_bonds": 0}, "structure_from_the_learned_potentials": {"cell_angstrom": [10.5, 10.5, 30.0], "elements": "Si Si O O O O Si Si O Si Si Si O O Si O O O O O Si Si Si O Si Si O O Si Si O Si O O O O O Si Si O O O O O O O O O O O Si O Si O O O Si O O O Si O O O O O O O O Si Si O O O O O O O O Hf Hf O Hf Hf O O Hf O O Hf Hf O O O Hf O O O O O O O Hf O O Hf Hf Hf Hf O O Hf Hf O O O Hf Hf O O O O O O Hf O O Hf Hf O O O O Hf O O Hf O O O Hf O Hf O Rb Ta O Rb Rb O O O O Rb O O Rb Ta O Rb", "tags": "0101000101110111110101010110000011101111000110111011010110100001100110101222221122222221122112121212111111122221122122211121221212122111112211111111111111111111", "positions_angstrom": [[0.085, 1.847, 6.516], [0.989, 8.055, 9.489], [5.733, 1.923, 9.178], [1.641, 2.64, 11.228], [9.48, 2.924, 5.885], [9.494, 8.159, 6.456], [8.336, 3.964, 6.511], [10.139, 9.346, 11.723], [6.788, 7.422, 6.226], [3.183, 2.962, 11.566], [6.852, 1.912, 10.413], [3.788, 0.619, 13.496], [6.843, 3.628, 5.937], [3.519, 6.812, 11.885], [4.983, 7.182, 11.249], [3.342, 4.236, 12.561], [5.716, 5.784, 10.943], [0.054, 9.041, 13.28], [8.656, 5.58, 6.407], [8.936, 8.426, 10.971], [0.212, 9.227, 6.807], [0.454, 3.738, 11.355], [4.4, 2.756, 8.783], [10.061, 3.108, 12.564], [8.275, 7.118, 6.888], [8.873, 7.062, 9.986], [0.976, 8.888, 10.875], [4.267, 8.167, 5.444], [3.259, 9.254, 6.195], [3.869, 7.798, 8.563], [1.657, 8.867, 6.083], [5.261, 3.991, 6.198], [0.526, 1.07, 13.964], [8.252, 5.798, 10.733], [1.95, 6.09, 13.945], [4.216, 2.88, 5.573], [7.158, 5.155, 13.11], [6.388, 9.819, 12.444], [7.031, 4.997, 11.569], [3.805, 3.351, 10.125], [1.594, 2.156, 5.967], [10.28, 0.24, 6.32], [2.362, 7.375, 8.991], [4.78, 8.016, 9.843], [5.084, 10.195, 13.3], [8.092, 7.309, 8.508], [8.447, 1.582, 13.86], [3.826, 1.646, 12.211], [6.896, 3.382, 11.087], [3.715, 9.208, 7.765], [1.062, 10.028, 14.185], [8.299, 1.648, 9.662], [5.203, 6.975, 6.124], [1.136, 9.528, 15.693], [8.313, 3.641, 8.092], [9.8, 0.449, 11.738], [9.787, 1.549, 13.006], [0.012, 2.103, 8.117], [10.413, 6.847, 9.528], [4.516, 6.73, 7.563], [3.172, 1.799, 6.244], [5.078, 5.465, 5.498], [3.427, 1.845, 7.855], [1.154, 5.193, 11.579], [10.03, 3.715, 10.041], [3.462, 0.288, 5.687], [4.916, 3.97, 7.81], [7.627, 9.721, 13.439], [6.578, 0.51, 11.255], [9.313, 2.744, 8.986], [2.455, 5.669, 12.538], [0.502, 9.185, 8.425], [8.253, 6.497, 20.875], [4.298, 4.259, 22.743], [1.822, 2.504, 24.5], [4.631, 6.009, 24.554], [9.88, 2.501, 24.555], [1.822, 6.006, 24.501], [9.207, 0.343, 18.959], [4.599, 5.865, 18.177], [3.188, 9.506, 23.028], [7.07, 9.507, 24.499], [5.776, 7.755, 24.129], [0.524, 4.251, 24.13], [4.298, 0.757, 22.744], [1.77, 7.756, 22.542], [0.523, 7.752, 24.129], [5.976, 9.69, 20.7], [9.767, 8.272, 17.965], [0.526, 0.752, 24.13], [8.439, 9.504, 23.027], [2.857, 6.01, 20.871], [1.146, 0.971, 18.694], [9.55, 0.753, 22.742], [4.646, 1.01, 16.781], [7.021, 7.752, 22.542], [4.556, 9.592, 16.675], [1.822, 9.504, 24.5], [0.457, 9.306, 20.472], [7.072, 6.007, 24.502], [5.686, 5.644, 20.375], [4.721, 7.738, 19.104], [5.283, 3.738, 20.642], [6.487, 1.419, 15.925], [7.227, 9.098, 15.942], [9.363, 7.959, 19.899], [1.236, 4.831, 20.501], [3.187, 6.008, 23.028], [5.773, 0.755, 24.13], [4.63, 9.505, 24.554], [7.068, 2.504, 24.499], [4.531, 0.511, 20.527], [6.11, 8.61, 17.53], [9.881, 6.002, 24.552], [1.77, 4.255, 22.544], [1.856, 4.389, 18.741], [8.437, 2.502, 23.028], [8.438, 6.003, 23.027], [4.628, 2.508, 24.556], [8.459, 9.542, 20.984], [3.57, 2.514, 20.9], [6.027, 6.635, 17.03], [9.548, 4.251, 22.744], [6.539, 0.167, 18.345], [3.188, 2.507, 23.027], [7.02, 0.754, 22.543], [1.875, 8.641, 18.298], [5.773, 4.256, 24.131], [0.3, 9.886, 17.568], [7.018, 4.256, 22.544], [3.108, 2.374, 16.978], [1.771, 0.757, 22.543], [9.549, 7.754, 22.74], [6.329, 7.518, 20.565], [3.434, 5.762, 16.748], [0.833, 2.776, 20.512], [10.499, 0.962, 20.468], [3.934, 0.881, 18.753], [4.299, 7.757, 22.741], [9.88, 9.502, 24.554], [2.071, 8.077, 20.112], [6.131, 1.93, 20.363], [2.548, 2.481, 18.812], [3.201, 9.555, 20.96], [8.449, 7.132, 14.411], [7.518, 0.468, 19.954], [0.425, 6.611, 20.04], [0.984, 6.528, 16.638], [3.963, 7.716, 14.824], [7.428, 8.105, 19.046], [5.978, 8.275, 11.962], [9.363, 0.308, 16.232], [4.63, 3.841, 18.814], [5.568, 4.04, 14.964], [2.532, 10.071, 13.465], [8.66, 1.928, 20.803], [6.717, 9.836, 8.481], [7.816, 0.28, 15.257], [3.895, 1.409, 14.855], [1.686, 3.5, 15.141]]}, "structure_after_r2SCAN": {"cell_angstrom": [10.5, 10.5, 30.0], "elements": "Si Si O O O O Si Si O Si Si Si O O Si O O O O O Si Si Si O Si Si O O Si Si O Si O O O O O Si Si O O O O O O O O O O O Si O Si O O O Si O O O Si O O O O O O O O Si Si O O O O O O O O Hf Hf O Hf Hf O O Hf O O Hf Hf O O O Hf O O O O O O O Hf O O Hf Hf Hf Hf O O Hf Hf O O O Hf Hf O O O O O O Hf O O Hf Hf O O O O Hf O O Hf O O O Hf O Hf O Rb Ta O Rb Rb O O O O Rb O O Rb Ta O Rb", "tags": "0101000101110111110101010110000011101111000110111011010110100001100110101222221122222221122112121212111111122221122122211121221212122111112211111111111111111111", "positions_angstrom": [[0.085, 1.847, 6.516], [0.983, 8.046, 9.489], [5.733, 1.923, 9.178], [1.627, 2.607, 11.19], [9.48, 2.924, 5.885], [9.494, 8.159, 6.456], [8.336, 3.964, 6.511], [10.129, 9.336, 11.717], [6.788, 7.422, 6.226], [3.166, 2.922, 11.547], [6.849, 1.91, 10.42], [3.774, 0.627, 13.495], [6.843, 3.628, 5.937], [3.532, 6.767, 11.883], [4.984, 7.167, 11.246], [3.327, 4.189, 12.549], [5.724, 5.785, 10.887], [0.042, 9.038, 13.269], [8.656, 5.58, 6.407], [8.937, 8.407, 10.956], [0.212, 9.227, 6.807], [0.459, 3.723, 11.327], [4.4, 2.756, 8.783], [10.043, 3.098, 12.512], [8.275, 7.118, 6.888], [8.878, 7.044, 9.985], [0.969, 8.869, 10.874], [4.267, 8.167, 5.444], [3.259, 9.254, 6.195], [3.869, 7.798, 8.563], [1.657, 8.867, 6.083], [5.261, 3.991, 6.198], [0.486, 1.078, 13.919], [8.256, 5.774, 10.718], [1.913, 6.042, 13.914], [4.216, 2.88, 5.573], [7.099, 5.172, 13.093], [6.37, 9.811, 12.444], [7.017, 4.997, 11.554], [3.788, 3.351, 10.112], [1.594, 2.156, 5.967], [10.28, 0.24, 6.32], [2.362, 7.375, 8.991], [4.772, 8.011, 9.843], [5.075, 10.198, 13.303], [8.092, 7.309, 8.508], [8.387, 1.597, 13.767], [3.808, 1.594, 12.156], [6.895, 3.382, 11.078], [3.715, 9.208, 7.765], [1.029, 10.047, 14.174], [8.297, 1.652, 9.656], [5.203, 6.975, 6.124], [1.068, 9.568, 15.684], [8.313, 3.641, 8.092], [9.79, 0.436, 11.692], [9.75, 1.541, 12.959], [0.012, 2.103, 8.117], [10.412, 6.83, 9.502], [4.516, 6.73, 7.563], [3.172, 1.799, 6.244], [5.078, 5.465, 5.498], [3.427, 1.845, 7.855], [1.18, 5.167, 11.526], [10.041, 3.732, 10.008], [3.462, 0.288, 5.687], [4.916, 3.97, 7.81], [7.628, 9.706, 13.402], [6.563, 0.498, 11.237], [9.313, 2.744, 8.986], [2.454, 5.629, 12.522], [0.502, 9.185, 8.425], [8.059, 6.624, 20.825], [4.09, 4.372, 22.7], [1.613, 2.616, 24.458], [4.422, 6.122, 24.512], [9.672, 2.614, 24.512], [1.613, 6.119, 24.458], [9.065, 0.412, 18.906], [4.52, 5.944, 18.125], [2.979, 9.618, 22.985], [6.862, 9.62, 24.456], [5.567, 7.868, 24.086], [0.316, 4.364, 24.087], [4.09, 0.87, 22.701], [1.562, 7.869, 22.499], [0.315, 7.865, 24.086], [5.827, 9.808, 20.596], [9.633, 8.348, 17.908], [0.318, 0.865, 24.088], [8.23, 9.617, 22.985], [2.673, 6.127, 20.824], [1.008, 1.052, 18.668], [9.342, 0.866, 22.7], [4.6, 1.097, 16.793], [6.812, 7.865, 22.499], [4.45, 9.7, 16.615], [1.613, 9.617, 24.458], [0.294, 9.39, 20.388], [6.864, 6.12, 24.459], [5.491, 5.765, 20.365], [4.612, 7.83, 19.02], [5.137, 3.846, 20.612], [6.428, 1.502, 15.835], [7.138, 9.174, 15.902], [9.209, 8.065, 19.848], [1.074, 4.915, 20.444], [2.979, 6.121, 22.985], [5.565, 0.868, 24.087], [4.421, 9.618, 24.512], [6.86, 2.617, 24.457], [4.376, 0.619, 20.525], [5.983, 8.693, 17.478], [9.673, 6.115, 24.51], [1.562, 4.368, 22.502], [1.736, 4.459, 18.705], [8.229, 2.615, 22.986], [8.23, 6.116, 22.984], [4.419, 2.621, 24.513], [8.29, 9.657, 20.937], [3.413, 2.634, 20.847], [5.926, 6.73, 16.947], [9.34, 4.364, 22.701], [6.38, 0.324, 18.24], [2.979, 2.62, 22.985], [6.812, 0.867, 22.5], [1.76, 8.689, 18.265], [5.564, 4.369, 24.088], [0.206, 9.938, 17.559], [6.81, 4.369, 22.502], [3.032, 2.448, 16.944], [1.562, 0.87, 22.5], [9.34, 7.867, 22.698], [6.18, 7.627, 20.518], [3.313, 5.834, 16.738], [0.661, 2.866, 20.478], [10.334, 1.061, 20.442], [3.81, 0.963, 18.737], [4.091, 7.87, 22.698], [9.672, 9.615, 24.512], [1.922, 8.153, 20.087], [5.985, 2.037, 20.315], [2.416, 2.541, 18.761], [3.039, 9.654, 20.913], [8.322, 7.124, 14.529], [7.364, 0.575, 19.87], [0.241, 6.682, 19.975], [0.825, 6.49, 16.716], [3.773, 7.775, 14.858], [7.284, 8.237, 18.994], [5.966, 8.269, 11.951], [9.292, 0.383, 16.176], [4.568, 3.931, 18.759], [5.386, 4.131, 14.947], [2.51, 10.083, 13.47], [8.494, 2.013, 20.734], [6.738, 9.82, 8.561], [7.746, 0.334, 15.214], [3.867, 1.48, 14.812], [1.577, 3.507, 15.112]]}, "run_times": ["melt and quench of 2 cells with the learned potential PET-MAD, 64 runs (160 atoms): 2,483 to 6,581 s each on 4 vCPUs (AMD EPYC, Intel Xeon).", "r²SCAN relaxation, 122 runs (160 atoms): 119 to 1,539 s each on 16 vCPUs (AMD EPYC, Intel Xeon).", "HSE06 single point, 3 runs (160 atoms): 380 to 467 s each on 16 vCPUs (AMD EPYC)."]}